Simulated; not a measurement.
{"formula": "Li2CuZnF8", "space_group": "Cmmm", "property": "magnetocrystalline anisotropy and orbital moments", "method": {"name": "r²SCAN with spin–orbit coupling, by second variation with a local stand-in for r²SCAN's exchange–correlation kernel in the spins' response", "program": "dft", "known_error": "On 20 ferromagnetic metals in our tests, given their measured structures and orders, it had the measured easy direction for 15 and the anisotropy constant within a factor of two for 10, but another order can reverse its sign."}, "notes": ["These values belong to the calculated collinear order, which may well not be the real one, and another order would have others.", "The finest k-mesh has 3,072 points, with 78 empty bands and a smearing of 0.1 eV.", "An element's sites are numbered as they come in the structure.", "The remaining notes are on the crystal's structure and ground state.", "Without a U, r²SCAN can turn an insulating oxide or halide with moments into a metal.", "r²SCAN can give a metal moments that are too large, or that the real one lacks, and can choose the wrong order."], "caution": "The crystal's structure or ground state is in some doubt; see the notes after the results.", "structure": {"cell": {"a": 6.181, "b": 6.643, "c": 6.052}, "sites": [["Li", "4k", 0, 0, 0.2484], ["Cu", "2b", 0.5, 0, 0], ["Zn", "2c", 0.5, 0, 0.5], ["F", "4g", 0.205, 0, 0], ["F", "4h", 0.1989, 0, 0.5], ["F", "8n", 0, 0.3114, 0.2346]], "relaxed_in": "r²SCAN", "starting_structure": "a calculated one from the Alexandria database"}, "values": {"anisotropy_constant_MJ_per_m3": null}, "ground_state": {"method": "r²SCAN", "program": "dft", "energy_above_hull_meV_per_atom": 29, "magnetic_order": "ferromagnetic", "kind_of_order_is_decided_in_this_method": false}, "notes_on_the_results": {"notes": ["None of the figures below is given as a value, since it is an oxide or a halide that comes out as a metal, which is often false and then spoils the anisotropy.", "Spin–orbit coupling is added to the collinear state by second variation. In r²SCAN the spin moments within atomic spheres are Cu 1.03, Zn 0.19, F1 0.06, F2 0.15, F3 0.16 μB. The net spin moment gives μ₀M = 0.21 T.", "The easiest direction comes out as c. Spins along b cost 0.0271 meV per magnetic atom more, and along a, the hardest, 0.1118. The barrier between the first two is K = 0.0350 MJ/m³, to within about 0.0008 from the k-points and their smearing.", "Orbital moments within atomic spheres, in second variation, with the spins along c and then along b, and positive where parallel to the atom's spin: Cu 0.052 and 0.057; Zn 0.017 and 0.023 μB.", "The remaining notes are on the crystal's structure and ground state.", "The magnetic order is undecided, since the lowest states are too close to rank with confidence.", "The ground state's Fermi level lies about 0.4 eV below a gap of about 0.9 eV, with 1 hole between them for every 12 atoms."]}, "run_times": {"this_property": ["r²SCAN single point with force-theorem magnetic anisotropy, 2 runs (12 atoms, 384 k-points, spin-polarised): 39 s and 2.0 min (3,072-point k-mesh for the non-self-consistent bands) on 16 vCPUs (Intel Xeon).", "pymatgen, Ewald sums of magnetic dipoles: 1 s on 4 vCPUs (AMD EPYC).", "Together these used 42 vCPU-minutes."]}}